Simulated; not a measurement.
{"formula": "NpRu2", "space_group": "Fd-3m", "property": "surface energy and work function", "of": {"face": "(1 0 0)", "termination": "half a plane of Np, with 2 Ru at 0.94 Å beneath it as cut"}, "method": {"name": "r²SCAN on a slab", "program": "dft", "known_error": "In our r²SCAN tests on four faces of Fe and Ni, work functions were 0.25 to 1.0 eV too low, and Fe's mean surface energy matched measurement; other magnets' are untested."}, "notes": ["The slab was started in the crystal's magnetic order, and no other was tried at the face.", "Its f electrons can settle in other orbitals than the crystal's, which isn't checked directly. In our tests that moved a metal's surface energy by about 0.1 J/m², and made an oxide's far too high.", "The surface stress is rough: in our test on one face of a metal, it went from 0.8 to 1.9 N/m with the mesh and the thickness.", "The moments are sizes, for each element's outermost atoms, however deep those lie. Each is within a sphere whose radius is about 0.4 of its atom's shortest bond, so a change in that bond at the face changes the value by that alone.", "The cut leaves half of one plane on each side, and a face that ends in a whole plane can have very different values.", "The cut breaks 35.5 Np–Ru (3.11 Å), 14.2 Ru–Ru (2.65 Å) and 7.1 Np–Np (3.25 Å) bonds per nm², for the two new faces together.", "The slab is bare and stoichiometric. A learned potential (PET-OMat) chose its cut and starting positions, from which r²SCAN relaxed it, with its middle held. A reconstruction may have been missed, and no other thickness was tried.", "The values leave out spin–orbit coupling.", "The remaining notes are on the crystal's structure and ground state.", "A partly filled 5f shell has several states in r²SCAN, and a calculation can end in one that is up to 0.1 eV per atom above the lowest, with another gap and another ranking of the magnetic orders. In our tests, r²SCAN's volumes for metals with moments on uranium, plutonium or americium ran from 6% too small to 15% too large.", "The ground state's moments on neptunium are the spins alone, without the orbital moments that spin–orbit coupling brings. The real moments on neptunium, and their order, may be quite different, and in many such metals they vanish.", "DFT can miss strong correlation in the 5f bands of neptunium, so the real states at the Fermi level may be quite different.", "The magnetic orders were compared without spin–orbit coupling, which is strong on Ru, and can change which is lowest.", "r²SCAN can give a metal moments that are too large, or that the real one lacks, and can choose the wrong order."], "structure": {"origin_choice": 2, "cell": {"a": 7.508}, "sites": [["Np", "8a", 0.125, 0.125, 0.125], ["Ru", "16d", 0.5, 0.5, 0.5]], "relaxed_in": "r²SCAN", "starting_structure": "a measured one from the Crystallography Open Database", "slab": {"atoms": 36, "thickness_A": 11.3, "surface_cell": {"a": 7.51, "b": 7.51, "gamma": 90.0}}}, "values": {"surface_energy_J_per_m2": 1.9, "work_function_eV": 3.59, "tensile_surface_stress_averaged_over_directions_N_per_m": 2.0, "outer_atoms_move_out_from_slab_middle_A": {"Np": -0.22}, "moment_within_spheres_of_topmost_atoms_μB": {"Np": 2.07, "Ru": 0.51}, "their_moment_within_spheres_in_the_crystal_μB": {"Np": 3.54, "Ru": 0.81}}, "ground_state": {"method": "r²SCAN", "program": "dft", "energy_above_hull_meV_per_atom": 0, "magnetic_order": "ferrimagnetic"}, "notes_on_the_results": {"notes": ["Relaxing forms new Np–Ru bonds of 2.26 Å in place of severed ones."]}, "run_times": {"this_property": ["The learned potential PET-OMat, first guess at the structure, which DFT may not use (6 atoms): 8 s on 4 vCPUs (AMD EPYC).", "The learned potential PET-OMat, screening and relaxations of candidate slabs, 4 runs (at most 96 atoms): from 1.8 min (1 face) to 7.3 min (7 faces) on 16 vCPUs, summing to 16 min.", "r²SCAN relaxation in a fixed cell, with its SCF unconverged, 3 runs (spin-polarised, cell with vacuum): from 94 min (36 atoms, 28 k-points, 1 step) to 4.6 h (42 atoms, 20 k-points, 9 steps) on 16 vCPUs (AMD EPYC), summing to 7.9 h.", "r²SCAN relaxation in a fixed cell, with its SCF unconverged, 2 runs (84 atoms, 12 k-points, spin-polarised, cell with vacuum): 2.4 to 4.3 h each on 32 vCPUs.", "r²SCAN relaxation in a fixed cell, out of memory, 2 runs (spin-polarised, cell with vacuum): 4 s (42 atoms, 20 k-points) and 8 s (84 atoms, 12 k-points) on 32 vCPUs (AMD EPYC).", "r²SCAN relaxation in a fixed cell, unfinished (36 atoms, 28 k-points, spin-polarised, cell with vacuum): 5.0 h on 32 vCPUs (AMD EPYC).", "r²SCAN relaxation in a fixed cell (36 atoms, 25 k-points, spin-polarised, cell with vacuum, 12 steps): 2.3 h on 16 vCPUs (AMD EPYC).", "r²SCAN relaxation in a fixed cell (36 atoms, 25 k-points, spin-polarised, cell with vacuum, 13 steps): 3.0 h on 32 vCPUs (AMD EPYC).", "r²SCAN single point, 2 runs (spin-polarised): 3.8 min (12 atoms, 1,152 k-points) and 65 min (36 atoms, 64 k-points, cell with vacuum) on 16 vCPUs (AMD EPYC).", "Together these used 656 vCPU-hours.", "These runs were for 4 cuts of its faces together."]}}